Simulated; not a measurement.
{"material": "amorphous Ca₂Ga₂O₅ on Si", "family": "amorphous insulators on silicon, germanium and other cubic channels", "design": {"channel": "Si", "host": "Ga", "guest": "Ca", "share": 0.5, "nitrogen": 0}, "what": "one cell of amorphous Ca₂Ga₂O₅", "formula": "Ca26Ga26O65", "method": "Quenched from the melt with the learned potential PET-MAD, which also gave the vibrations, and relaxed with its cell in r²SCAN (our DFT code). The gap with vibrations is from one snapshot, so its difference from the gap at rest is noisy. A gap is at Γ. It passes over one filled level for every 20 anions, and up to as many empty ones that are spread over fewer than ten atoms. The optical permittivity is from r²SCAN in VASP.", "check_against_measurements": {"summary": "This method failed its check, against internal photoemission from one group on 12 channels and photoemission from seven groups on silicon. Between channels, a change in the insulator's conduction edge over the channel's valence edge was 0.68 eV off (root mean square), where 0.5 was allowed and predicting no change gives 0.70. A change of insulator was 0.69 eV off for electrons, against 0.64, and 0.87 for holes, against 0.92. Without silica, both were about twice as far off as predicting no change. Against internal photoemission, the conduction edges of insulators other than silica lay 0.5 eV too low on silicon, on average, and 0.5 eV too high on germanium. Barriers for holes were 0.7 eV too high on average, and Al₂O₃'s and HfO₂'s on silicon 0.9 to 2.3 eV too high. Nine of the alloy channels weren't compared, SiGe among them. The channel's gap, which the barrier for electrons subtracts, is unchecked, as are the density, the permittivity and the bonds.", "properties": {}}, "caveats": ["By our own rule, a cell is partly crystallised if its cations' strongest Bragg peak is over half a perfect crystal's. Glassy ones have 0.15 to 0.4 of it, and some lie between.", "The hybrid's gaps of these glasses can miss those of real films by about 2 eV either way. Silica's is 9.9 eV against a measured 8.9 (Afanas'ev and Stesmans, 2000)."], "quench_ps": 14.7, "partly_crystallised": false, "density_g_cm3": 3.861, "optical_permittivity_zz": 3.174, "gap_ev": {"r2scan": 3.233, "hse06": 4.317, "dielectric_dependent_pbe0": 5.671, "dielectric_dependent_pbe0_with_vibrations": 5.305}, "cations": {"Ca": {"anions_around": 5.5, "median_bond_angstrom": 2.368}, "Ga": {"anions_around": 4.115, "median_bond_angstrom": 1.853}}, "largest_force_left_ev_angstrom": 0.04, "structure_from_learned_potential": {"lattice_angstrom": [[11.906, 0.0, 0.0], [0.0, 11.906, 0.0], [0.0, 0.0, 11.906]], "sites_fractional": [["O", 0.7544, 0.412, 0.3403], ["O", 0.5465, 0.1526, 0.6549], ["Ga", 0.6109, 0.9023, 0.5048], ["O", 0.1752, 0.2688, 0.9561], ["Ca", 0.4942, 0.9391, 0.263], ["Ca", 0.7114, 0.5285, 0.1878], ["Ca", 0.8461, 0.779, 0.991], ["Ca", 0.3518, 0.1853, 0.4196], ["O", 0.9428, 0.137, 0.0662], ["Ga", 0.6839, 0.1659, 0.5919], ["O", 0.8713, 0.6233, 0.1211], ["Ca", 0.9794, 0.9769, 0.1533], ["Ga", 0.4402, 0.0363, 0.6299], ["O", 0.4559, 0.3701, 0.0817], ["Ca", 0.4341, 0.9436, 0.9385], ["Ga", 0.8543, 0.9868, 0.5806], ["Ca", 0.3642, 0.7633, 0.7775], ["O", 0.9541, 0.2243, 0.2919], ["O", 0.7869, 0.7484, 0.7837], ["Ca", 0.1442, 0.0653, 0.6588], ["O", 0.8937, 0.778, 0.3183], ["Ca", 0.9266, 0.4704, 0.6994], ["O", 0.139, 0.0482, 0.8525], ["Ca", 0.3082, 0.4305, 0.9638], ["O", 0.6991, 0.9843, 0.6104], ["O", 0.338, 0.7214, 0.5865], ["Ca", 0.9028, 0.4889, 0.9826], ["Ga", 0.1185, 0.8951, 0.8928], ["O", 0.4506, 0.736, 0.3771], ["O", 0.0751, 0.1827, 0.514], ["O", 0.5251, 0.5226, 0.2632], ["O", 0.3823, 0.1307, 0.9379], ["O", 0.8278, 0.1245, 0.5037], ["Ca", 0.0877, 0.2385, 0.13], ["O", 0.4488, 0.5394, 0.9017], ["O", 0.6696, 0.2799, 0.4843], ["O", 0.9772, 0.5559, 0.3525], ["O", 0.7033, 0.1458, 0.1328], ["O", 0.0191, 0.989, 0.339], ["Ca", 0.9253, 0.4051, 0.2591], ["Ga", 0.1197, 0.6007, 0.8703], ["Ga", 0.2292, 0.1211, 0.9533], ["Ga", 0.1418, 0.3334, 0.818], ["Ga", 0.4769, 0.6864, 0.5268], ["O", 0.7777, 0.2544, 0.6847], ["O", 0.1182, 0.7419, 0.4315], ["O", 0.0, 0.8936, 0.9902], ["O", 0.2622, 0.8479, 0.9307], ["Ga", 0.0453, 0.8792, 0.443], ["O", 0.4196, 0.3394, 0.3522], ["Ga", 0.2704, 0.0511, 0.2198], ["Ca", 0.9171, 0.0598, 0.8856], ["Ga", 0.8178, 0.2286, 0.0602], ["O", 0.4678, 0.9698, 0.488], ["O", 0.7492, 0.9621, 0.9237], ["O", 0.4989, 0.5419, 0.5774], ["O", 0.4423, 0.7132, 0.1156], ["O", 0.1847, 0.0671, 0.0928], ["Ga", 0.5122, 0.6749, 0.2498], ["Ca", 0.1418, 0.746, 0.6237], ["O", 0.9384, 0.0663, 0.6872], ["Ga", 0.0926, 0.3325, 0.5496], ["O", 0.6009, 0.7667, 0.5808], ["Ca", 0.256, 0.7681, 0.107], ["O", 0.0524, 0.8451, 0.7606], ["O", 0.669, 0.9248, 0.363], ["O", 0.3226, 0.1357, 0.6199], ["O", 0.5828, 0.3204, 0.8746], ["Ga", 0.7853, 0.3948, 0.4899], ["O", 0.5468, 0.9818, 0.0846], ["O", 0.2887, 0.3686, 0.7793], ["O", 0.9791, 0.6614, 0.8966], ["Ca", 0.1637, 0.5721, 0.3766], ["Ca", 0.3155, 0.5111, 0.6535], ["O", 0.2195, 0.6351, 0.7619], ["O", 0.0481, 0.4253, 0.1155], ["Ca", 0.7656, 0.1928, 0.3274], ["O", 0.1941, 0.1591, 0.3067], ["O", 0.2977, 0.9017, 0.2478], ["O", 0.055, 0.2831, 0.6996], ["O", 0.8157, 0.2255, 0.9066], ["Ga", 0.1486, 0.5358, 0.1285], ["Ca", 0.5587, 0.4306, 0.4319], ["Ca", 0.6736, 0.5984, 0.7073], ["Ga", 0.7326, 0.3195, 0.8223], ["Ca", 0.5029, 0.1753, 0.0928], ["Ca", 0.2978, 0.848, 0.4357], ["Ca", 0.8894, 0.667, 0.4853], ["O", 0.2691, 0.49, 0.217], ["O", 0.7793, 0.4662, 0.8175], ["O", 0.6616, 0.7109, 0.2423], ["Ga", 0.6984, 0.9989, 0.0638], ["Ca", 0.6507, 0.8814, 0.7775], ["O", 0.5266, 0.7714, 0.8839], ["O", 0.1854, 0.4444, 0.5233], ["Ga", 0.7547, 0.8286, 0.2742], ["O", 0.9305, 0.3501, 0.5366], ["O", 0.9808, 0.6414, 0.6481], ["O", 0.0563, 0.4572, 0.8505], ["Ga", 0.5142, 0.6602, 0.9858], ["O", 0.4533, 0.9383, 0.746], ["Ca", 0.4251, 0.2321, 0.7755], ["Ga", 0.919, 0.2061, 0.6173], ["O", 0.8068, 0.3735, 0.1066], ["O", 0.4128, 0.1091, 0.2459], ["Ga", 0.5526, 0.4384, 0.9685], ["Ga", 0.4086, 0.4238, 0.2261], ["O", 0.7948, 0.9062, 0.146], ["O", 0.6325, 0.5607, 0.0198], ["Ga", 0.053, 0.1357, 0.3687], ["Ga", 0.9614, 0.6638, 0.2384], ["Ga", 0.9379, 0.7368, 0.7622], ["O", 0.9165, 0.859, 0.5335], ["O", 0.2103, 0.5904, 0.9982], ["O", 0.7726, 0.5255, 0.567], ["O", 0.162, 0.931, 0.5361], ["O", 0.1127, 0.6711, 0.1972]]}, "structure_after_r2scan": {"lattice_angstrom": [[11.695, -0.116, -0.067], [-0.116, 11.987, 0.15], [-0.067, 0.15, 11.954]], "sites_fractional": [["O", 0.7556, 0.4064, 0.3371], ["O", 0.5499, 0.1498, 0.6643], ["Ga", 0.6122, 0.9033, 0.5041], ["O", 0.1739, 0.2672, 0.9572], ["Ca", 0.495, 0.9394, 0.2621], ["Ca", 0.7111, 0.5273, 0.1907], ["Ca", 0.8427, 0.7764, 0.9914], ["Ca", 0.354, 0.1782, 0.4181], ["O", 0.9427, 0.1362, 0.0687], ["Ga", 0.6848, 0.1655, 0.5938], ["O", 0.8729, 0.6222, 0.1228], ["Ca", 0.9825, 0.9746, 0.152], ["Ga", 0.4418, 0.0363, 0.6298], ["O", 0.4566, 0.3712, 0.0835], ["Ca", 0.435, 0.9451, 0.935], ["Ga", 0.8553, 0.9877, 0.5788], ["Ca", 0.3645, 0.762, 0.7793], ["O", 0.9558, 0.2288, 0.2918], ["O", 0.7839, 0.7492, 0.7881], ["Ca", 0.144, 0.06, 0.6564], ["O", 0.9035, 0.7825, 0.315], ["Ca", 0.925, 0.4674, 0.696], ["O", 0.1369, 0.0494, 0.8508], ["Ca", 0.3072, 0.4304, 0.964], ["O", 0.698, 0.9851, 0.6102], ["O", 0.3367, 0.7209, 0.5862], ["Ca", 0.8988, 0.4895, 0.9813], ["Ga", 0.1168, 0.8957, 0.8912], ["O", 0.4465, 0.7345, 0.3753], ["O", 0.0821, 0.1853, 0.5127], ["O", 0.525, 0.5222, 0.2673], ["O", 0.382, 0.1299, 0.9365], ["O", 0.8291, 0.1279, 0.5046], ["Ca", 0.0893, 0.2386, 0.1324], ["O", 0.4506, 0.5407, 0.9006], ["O", 0.6667, 0.2794, 0.4863], ["O", 0.9765, 0.556, 0.3528], ["O", 0.703, 0.1435, 0.1323], ["O", 0.0108, 0.994, 0.339], ["Ca", 0.9279, 0.4071, 0.2561], ["Ga", 0.1191, 0.5996, 0.8721], ["Ga", 0.2266, 0.121, 0.9536], ["Ga", 0.1388, 0.333, 0.8192], ["Ga", 0.4754, 0.6864, 0.5253], ["O", 0.7798, 0.2544, 0.6868], ["O", 0.1125, 0.7421, 0.433], ["O", 0.9973, 0.8944, 0.9881], ["O", 0.2617, 0.8478, 0.9298], ["Ga", 0.0383, 0.8784, 0.4378], ["O", 0.4206, 0.3347, 0.3537], ["Ga", 0.2706, 0.0504, 0.2187], ["Ca", 0.9167, 0.0644, 0.8861], ["Ga", 0.8188, 0.2295, 0.0612], ["O", 0.4689, 0.9735, 0.4874], ["O", 0.7448, 0.9682, 0.9225], ["O", 0.4988, 0.5431, 0.579], ["O", 0.4458, 0.7106, 0.1166], ["O", 0.1819, 0.0652, 0.0923], ["Ga", 0.5138, 0.6735, 0.2532], ["Ca", 0.1392, 0.7467, 0.6232], ["O", 0.9385, 0.0649, 0.6876], ["Ga", 0.0967, 0.3332, 0.5489], ["O", 0.6021, 0.7664, 0.5789], ["Ca", 0.2591, 0.7695, 0.106], ["O", 0.054, 0.8446, 0.7586], ["O", 0.6718, 0.924, 0.3626], ["O", 0.3235, 0.1342, 0.6181], ["O", 0.581, 0.3208, 0.8779], ["Ga", 0.7871, 0.3927, 0.4863], ["O", 0.5434, 0.9812, 0.0848], ["O", 0.2885, 0.3686, 0.7809], ["O", 0.9792, 0.6609, 0.8989], ["Ca", 0.1679, 0.5764, 0.3787], ["Ca", 0.3157, 0.5147, 0.6582], ["O", 0.2177, 0.635, 0.7622], ["O", 0.0487, 0.4247, 0.1112], ["Ca", 0.764, 0.1967, 0.3265], ["O", 0.1948, 0.156, 0.3031], ["O", 0.2954, 0.9013, 0.247], ["O", 0.0555, 0.2822, 0.6988], ["O", 0.8213, 0.2326, 0.9079], ["Ga", 0.1508, 0.5356, 0.1297], ["Ca", 0.5567, 0.4312, 0.4372], ["Ca", 0.6743, 0.5994, 0.7], ["Ga", 0.7311, 0.3192, 0.8212], ["Ca", 0.5042, 0.1762, 0.0887], ["Ca", 0.2956, 0.8489, 0.4352], ["Ca", 0.8901, 0.6658, 0.4826], ["O", 0.2687, 0.4868, 0.2221], ["O", 0.7755, 0.4669, 0.8129], ["O", 0.6678, 0.7062, 0.255], ["Ga", 0.6974, 0.9992, 0.0634], ["Ca", 0.6507, 0.8826, 0.778], ["O", 0.5269, 0.7743, 0.888], ["O", 0.1861, 0.451, 0.5271], ["Ga", 0.7583, 0.8301, 0.2765], ["O", 0.9329, 0.3501, 0.5347], ["O", 0.9735, 0.6427, 0.6509], ["O", 0.0544, 0.4562, 0.8494], ["Ga", 0.516, 0.6596, 0.9872], ["O", 0.4509, 0.9349, 0.744], ["Ca", 0.4232, 0.2319, 0.7744], ["Ga", 0.9208, 0.2069, 0.6199], ["O", 0.8028, 0.3722, 0.1066], ["O", 0.416, 0.1086, 0.2439], ["Ga", 0.5559, 0.4398, 0.9678], ["Ga", 0.4094, 0.4208, 0.2277], ["O", 0.7931, 0.9026, 0.1432], ["O", 0.637, 0.5619, 0.0201], ["Ga", 0.0526, 0.1374, 0.37], ["Ga", 0.9645, 0.6651, 0.2389], ["Ga", 0.936, 0.7364, 0.7638], ["O", 0.9097, 0.8592, 0.5312], ["O", 0.2136, 0.5904, 0.9989], ["O", 0.7699, 0.5217, 0.5603], ["O", 0.159, 0.9318, 0.5303], ["O", 0.1182, 0.669, 0.1979]]}, "run_times": ["r²SCAN and HSE06 on the channel's crystal in our DFT code (8 atoms): 26 s on 16 vCPUs (Intel Xeon).", "melt, quench and vibrations of the glass with PET-MAD, 6 runs (117 atoms): 2,626 to 3,286 s each on 4 vCPUs (AMD EPYC).", "r²SCAN relaxation of the glass in our DFT code, 6 runs (117 atoms): 103 to 549 s each on 16 vCPUs (AMD EPYC, Intel Xeon).", "levels of the glass in our DFT code, once with HSE06 and twice with dielectric-dependent PBE0, 6 runs (117 atoms): 407 to 944 s each on 16 vCPUs (AMD EPYC, Intel Xeon).", "melt and quench of the insulator on the channel with PET-MAD, 10 runs (230 atoms): 613 to 1,290 s each on 16 vCPUs (AMD EPYC, Intel Xeon).", "r²SCAN relaxation of the stack in our DFT code, 10 runs (230 atoms): 134 to 285 s each on 16 vCPUs (AMD EPYC, Intel Xeon)."]}